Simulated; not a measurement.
{"formula": "NbCo3Al2", "space_group": "P4/mmm", "property": "magnetic moments under pressure", "method": {"name": "r²SCAN, from cells of slightly less and more volume with the shape and atoms relaxed, at 0 K", "program": "dft", "known_error": "In our tests of r²SCAN on three strongly magnetic metals, the net moment's fall with pressure was within 12% of the measured one in two of them, but three times too small in YFe₂, and in 29 crystals whose d ln m/d ln V was 1 or more, another meta-GGA found no magnetic order in half, and typically differed by a factor of two in the rest."}, "notes": ["The remaining notes are on the crystal's structure and ground state.", "r²SCAN puts the magnetic metals Cr, Fe and Co too low in energy beside many of their compounds, so one that has been made can seem unstable, most of all where that element is among its competing phases.", "r²SCAN can give a metal moments that are too large, or that the real one lacks, and can choose the wrong order."], "values": {"log_moment_slope_with_log_volume": 3.48, "hydrostatic_bulk_modulus_GPa": 158}, "structure": {"cell": {"a": 2.83, "c": 9.349}, "sites": [["Nb", "1a", 0, 0, 0], ["Co", "1d", 0.5, 0.5, 0.5], ["Co", "2h", 0.5, 0.5, 0.1887], ["Al", "2g", 0, 0, 0.3455]], "relaxed_in": "r²SCAN", "starting_structure": "a calculated one from the Alexandria database"}, "ground_state": {"method": "r²SCAN", "program": "dft", "energy_above_hull_meV_per_atom": 101, "magnetic_order": "antiferromagnetic"}, "notes_on_the_results": {"notes": ["With 2% less and more volume (steps of 0.02 in ln V), and the shape and atoms relaxed, in the same magnetic order, the pressure changes by +3.31 and −3.02 GPa, which is a bulk modulus of 158 GPa. Each 1% of volume changes a by 0.40% and c by 0.21%.", "The integral of the spin density's size, which is 0.58 μB per atom, changes by −7.00% when squeezed and by +6.92% when stretched, so d ln m/d ln V is 3.48."]}, "run_times": {"this_property": ["r²SCAN relaxation in a fixed cell, 5 runs (12 atoms, 576 k-points, spin-polarised): from 11 s (1 step) to 42 s (4 steps) on 16 vCPUs, summing to 2.2 min."]}}